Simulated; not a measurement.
{"formula": "ScPt6Cu", "space_group": "P4/mmm", "property": "orbital make-up of the electronic states", "method": {"name": "r²SCAN, with Löwdin's projections of the states", "program": "our DFT code", "known_error": "In our tests on 61 crystals, our DFT code and VASP agreed within 0.05 eV on a centre and 1 point on a share nine times in ten, but another choice of orbitals often changes a share by 10 to 60% of itself, and typically moves a centre by 0.1 eV, or by 0.3 for an early metal's d and 0.7 for a metal's p."}, "notes": ["Our DFT code projects the states on free atoms' orbitals, made orthogonal by Löwdin's method, and our own script averages over energy, so counts and shares are approximate.", "A shell's centre is the mean energy of the middle 80% of its filled states, over all its element's atoms, and its marks are the means around their 10% and 90% points. Its count includes its share of the bonds, so a formally empty shell has one too.", "Energies are from the Fermi level, and states are counted down to −12 eV, or −17 for Sc 3d. A shell may have gaps between its marks, so its centre is a mean and needn't be a level. Weight in a distant band can pull a mark far out, and the centre too.", "Densities of states are of both spins, and are converged to about 5%, except beside narrow peaks and in dips. Those at the Fermi level are averaged over about 0.1 eV, so beside a steep edge they take in its tail.", "The rest of the states lies in shells that aren't named, such as most elements' outer s, or in no orbital, as between the atoms. Most metals' empty p shells aren't projected on, so their neighbours' counts and shares take in part of that weight.", "The d shell of Sc is wide enough to take in part of the neighbours' states, so its weight in the filled states and at the Fermi level can be too high.", "These states are calculated without spin–orbit coupling, which would split Pt 5d."], "structure": {"cell": {"a": 3.921, "c": 7.857}, "sites": [["Sc", "1a", 0, 0, 0], ["Pt", "1c", 0.5, 0.5, 0], ["Pt", "1d", 0.5, 0.5, 0.5], ["Pt", "4i", 0, 0.5, 0.2567], ["Cu", "1b", 0, 0, 0.5]], "relaxed_in": "r²SCAN", "starting_structure": "a calculated one from the Alexandria database"}, "values": {"filled_shells": {"Sc 3d": {"electrons_per_atom": 1.9, "centre_eV": -3.19, "lower_mark_eV": -6.0, "upper_mark_eV": -0.7}, "Pt 5d": {"electrons_per_atom": 9.0, "centre_eV": -3.42, "lower_mark_eV": -5.8, "upper_mark_eV": -1.0}, "Cu 3d": {"electrons_per_atom": 9.7, "centre_eV": -2.21, "lower_mark_eV": -4.1, "upper_mark_eV": -1.0}}, "states_at_the_fermi_level_per_eV_per_atom": 0.95, "mean_states_per_eV_per_atom_in_ranges_from_the_fermi_level": {"−1.5 to 0 eV": 1.11, "−0.3 to 0 eV": 0.83, "0 to 0.3 eV": 0.86, "0 to 1.5 eV": 0.34}, "shares_at_the_fermi_level_percent": {"Pt 5d": 73, "Sc 3d": 6, "Cu 3d": 5, "the rest": 16}, "states_at_the_fermi_level_per_eV_per_atom_of_its_element": {"Sc 3d": 0.47, "Pt 5d": 0.93, "Cu 3d": 0.41}}, "ground_state": {"method": "r²SCAN", "program": "our DFT code", "energy_above_hull_meV_per_atom": 10, "magnetic_order": "none"}, "notes_on_the_results": {"notes": ["Within 1.5 eV of the Fermi level the density of states, per eV and atom and averaged over about 0.1 eV, is highest (1.73) at −1.15 eV. Within 1.5 eV of the Fermi level it is lowest (0.092) at the upper end of that range."]}, "run_times": {"this_property": ["Our DFT code, r²SCAN single point with density of states (8 atoms, 405 k-points, 2,601-point k-mesh for the density of states): 15 s on 16 vCPUs (AMD EPYC)."]}}